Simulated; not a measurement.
{"formula": "Ba2TeS", "space_group": "R-3m", "property": "relaxed structure and formation energy", "method": {"name": "r²SCAN+rVV10", "program": "dft", "known_error": "On compounds with a large volume per atom in our tests, it missed measured formation enthalpies by 0.06 eV per atom and volumes by 1.7% on average. Its competing phases and elements may have used any of our builds. Put on one zero, their energies agreed within 0.13 meV per atom in nine of ten, but about one magnetic run in fifty ended in another state."}, "notes": ["A learned potential took the relaxation's first steps, and DFT finished it. No distortion of lower symmetry was looked for, except any that an order of spins or orbitals brings, so the crystal may be unstable against one.", "The values with spin–orbit coupling rest on a further run, with no atom moved. All the others leave it out.", "The hull is built from a list of measured and predicted phases of these elements, in the same method. Most of those were relaxed by a learned potential and then loosely by DFT, which in a few left the potential's cell as it was.", "The formation energy is relative to bcc Ba, trigonal Te and orthorhombic S₈.", "Our list of phases has no other structure of this formula, so none was compared.", "The gap in r²SCAN+rVV10 is typically 20 to 30% too narrow, by our tests.", "With spin–orbit coupling a gap in r²SCAN+rVV10 is usually too narrow, so it needn't be nearer the real one than the gap without."], "values": {"formation_energy_eV_per_atom": -2.25, "energy_above_hull_meV_per_atom": 31, "cohesive_energy_eV_per_atom": 4.76, "band_gap_eV": 1.88, "gap_is_direct": false, "least_direct_gap_eV": 2.21, "density_g_per_cm3": 4.8, "volume_Å3_per_atom": 37.55, "magnetic_order": "none", "formation_energy_with_spin_orbit_eV_per_atom": -2.247, "band_gap_with_spin_orbit_eV": 1.65, "least_direct_gap_with_spin_orbit_eV": 2.08, "dimensions_of_bonding": 3, "is_polar": false, "nearest_neighbours_Å": {"Ba–S": 3.25, "Ba–Te": 3.46}, "neighbours": {"Ba": "3 S at 3.25 Å and 3 Te at 3.46 Å [BaS₃Te₃ octahedron, angles 86 to 93°]", "Te": "6 Ba at 3.46 Å", "S": "6 Ba at 3.25 Å"}, "lowest_mixture_of_other_formulas": [{"formula": "BaS", "space_group": "Fm-3m", "share_of_atoms": 0.5, "formation_energy_eV_per_atom": -2.448, "structure_is_from": "the Materials Project"}, {"formula": "BaTe", "space_group": "Fm-3m", "share_of_atoms": 0.5, "formation_energy_eV_per_atom": -2.114, "structure_is_from": "the Materials Project"}], "energy_above_that_mixture_meV_per_atom": 31}, "structure": {"cell": {"a": 4.724, "c": 23.318}, "sites": [["Ba", "6c", 0, 0, 0.2423], ["Te", "3a", 0, 0, 0], ["S", "3b", 0, 0, 0.5]], "relaxed_in": "r²SCAN+rVV10", "before_relaxation": {"source": "a calculated one from the Alexandria database", "space_group": "R-3m", "cell": {"a": 4.769, "c": 23.605}, "sites": [["Ba", "6c", 0, 0, 0.2425], ["Te", "3a", 0, 0, 0], ["S", "3b", 0, 0, 0.5]]}}, "notes_on_the_results": {"notes": ["Through its 3 Te and 3 S, Ba shares edges with 12 Ba, and corners with 6 Ba (Ba–S/Te–Ba 180°).", "The relaxed crystal is itself among the listed phases, one from Alexandria.", "No moments survive from a start with parallel spins.", "The band gap is indirect, from Γ to the zone-boundary point k = (0, 0.5, 1). The least direct gap lies at the zone-boundary point k = (0, 0.5, 1). Here k is in the reciprocal axes of the conventional cell."]}, "run_times": {"relaxation_and_ground_state": ["The learned potential PET-MAD, first guess at the structure, which DFT may not use (4 atoms): 12 s on 4 vCPUs (AMD EPYC).", "r²SCAN+rVV10 single point, 2 runs (4 atoms): 4 s (49 k-points) and 9 s (64 k-points, spin-polarised) on 4 vCPUs (AMD EPYC).", "r²SCAN+rVV10 relaxation, 2 runs (4 atoms): 8 s (64 k-points, 5 steps) and 9 s (256 k-points, 3 steps) on 4 vCPUs (AMD EPYC).", "r²SCAN+rVV10 single point with band energies, 2 runs (4 atoms, 64 k-points): 6 s (bands at 9 k-points) and 10 s (bands at 48 k-points) on 4 vCPUs (AMD EPYC).", "r²SCAN+rVV10+SOC single point with band energies (4 atoms, 49 k-points, bands at 9 k-points): 10 s on 4 vCPUs (AMD EPYC).", "r²SCAN+rVV10+SOC single point with band energies (4 atoms, 49 k-points, with a search for the band edges over many further k-points): 10 s on 16 vCPUs (AMD EPYC).", "Together these used 7.2 vCPU-minutes."]}}